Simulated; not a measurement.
{"formula": "Cs2AgNbO4", "space_group": "I-4", "property": "effective masses", "method": {"name": "r²SCAN without spin–orbit coupling or phonons, as the bare bands' conductivity masses, averaged over each edge's carriers at 300 K", "program": "The DFT code and BoltzTraP2 26.3.1", "known_error": "We have no test on bands as narrow as its holes', whose masses depend strongly on the functional, and whose real carriers often hop as small polarons, while in our tests the electrons' masses of 12 semiconductors were 8% off HSE06's."}, "notes": ["A carrier's mass is the harmonic mean over directions.", "The distance to the next band is the least at one k-point, among the states within 0.1 eV of the edge.", "Coordinates of k are in the reciprocal axes of the conventional cell.", "The remaining notes are on the crystal's structure and ground state.", "r²SCAN puts Cu's and Ag's filled d levels too high, so such a compound's gap is typically 0.8 to 1.5 eV too narrow, and can close."], "values": {"electron_mass_mₑ": 0.65, "electron_masses_by_direction_mₑ": {"in the ab plane": 0.65, "along c": 0.67}, "electron_density_of_states_mass_mₑ": 0.64, "effective_density_of_conduction_states_at_300_K_per_cm3": 1.3e+19, "conduction_bottom_at": "Γ", "distance_to_the_next_conduction_band_eV": 1.21, "hole_mass_mₑ": 4.9, "hole_masses_by_direction_mₑ": {"in the ab plane": 4.9, "along c": 4.7}, "hole_density_of_states_mass_mₑ": 12, "effective_density_of_valence_states_at_300_K_per_cm3": 1.1e+21, "valence_top_at": "near k = (0.83, 0.17, 0)", "distance_to_the_next_valence_band_eV": 0.48}, "structure": {"cell": {"a": 6.564, "c": 7.946}, "sites": [["Cs", "2a", 0, 0, 0], ["Cs", "2c", 0, 0.5, 0.25], ["Ag", "2b", 0, 0, 0.5], ["Nb", "2d", 0, 0.5, 0.75], ["O", "8g", 0.1222, 0.302, 0.6172]], "relaxed_in": "r²SCAN", "starting_structure": "a calculated one from the Alexandria database"}, "ground_state": {"method": "r²SCAN", "program": "dft", "energy_above_hull_meV_per_atom": 58, "magnetic_order": "none"}, "run_times": {"this_property": ["r²SCAN single point with band energies, 2 runs (8 atoms, 4×4×4 k-mesh): 8 s (bands at 1 k-point) and 17 s (bands at 52 k-points) on 4 vCPUs (Intel Xeon).", "r²SCAN single point with band energies, 4 runs (8 atoms, 4×4×4 k-mesh): from 5 s (bands at 298 k-points) to 34 s (bands at 320 k-points) on 16 vCPUs, summing to 70 s.", "BoltzTraP2, band interpolation and Boltzmann transport (8 atoms, 2 bands, 573 irreducible k-points): 5 s on 4 vCPUs (AMD EPYC).", "Together these used 21 vCPU-minutes."]}}